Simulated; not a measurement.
{"material": "amorphous SiO₂/largely crystalline HfO₂ with an oxide layer of 50% Lu and 50% Y", "family": "dipole layers between amorphous silica and largely crystalline hafnia", "design": {"dopant": "Lu", "codopant": "Y", "share": 50}, "added_cations_1e14_per_cm2": {"Lu": 3.63, "Y": 3.63}, "method": "Learned potentials made this structure. NEP89 quenched the two films, and PET-MAD relaxed them, and then, with every mass set to 25 u, melted the middle of the stack at 5000 K, held it at 3200 K for 4.5 ps, cooled it to 1400 K in 9 ps and then to 100 K, and relaxed it. r²SCAN at 500 eV (PAW, Γ point, dipole correction) then relaxed it for up to 12 steps, towards 0.12 eV/Å. Atoms tagged 0 stayed where the potentials put them, and those tagged 2 moved as one body. The undoped stacks' and crystalline oxides' values were calculated beforehand in the DFT code, with the same PAW files. A threshold shift is the vacuum step of a blank, which is the same stack with a layer of HfO₂, less this stack's.", "check_against_measurements": "This method missed its check: for six elements, differences between mean shifts were 0.32 V off, where 0.25 was allowed and predicting no change gives 0.44. That supports a large change's direction, and not its size. The other quantities are unchecked. No measured shift was compared for Lu. Measured with Y alone, in other stacks: −0.14 V for 0.1 nm of its oxide, and −0.22 V for 0.7 nm (Zheng et al., IEEE Transactions on Electron Devices, 2022).", "limits": "There is no silicon channel, gate metal or fixed charge, and the layer was put at the interface by hand. The potentials have no explicit long-range electrostatics. PET-MAD's energies favour large dipoles more than r²SCAN's do, so it probably exaggerates differences between layers. The slab's free faces can set its gap. The melt's height is fixed by an assumed volume for each oxide, which the added thickness mostly repeats.", "note": "This is one small glass. Its step scatters from glass to glass by 0.6 to 1.2 V, depending on the layer, so only the mean of many is a prediction. A state's shares are as the DFT code divides it among the atoms, and another division would give other shares.", "zero_of_the_shifts": "The blank only adds HfO₂ to HfO₂, which should shift nothing, yet its vacuum step lies 0.26 ± 0.05 V from that of the stack with no layer, for an unknown cause. So the zero of these shifts is unsure by about that much, and those from the blank were mostly more negative than the measured ones.", "threshold_shift_of_all_cells_V": {"mean": -0.373, "standard_error": 0.077, "cells": 128, "mean_from_the_stack_with_no_layer": -0.108}, "r2SCAN": {"vacuum_step_hafnia_less_silica_eV": -1.373, "slab_gap_eV": 3.694, "highest_filled_state_shares": {"Si": 0.03, "O": 0.92, "Hf": 0.0, "Lu": 0.05, "Y": 0.0}, "lowest_empty_state_shares": {"Si": 0.36, "O": 0.58, "Hf": 0.01, "Lu": 0.04, "Y": 0.01}, "threshold_shift_V": -0.493, "largest_force_left_eV_per_angstrom": 0.269, "dopants": {"Lu": {"effective_coordination_number": 4.58, "oxygen_bond_angstrom": 2.153, "share_of_its_oxygens_on_Si": 0.53, "share_of_its_oxygens_on_Hf": 0.33}, "Y": {"effective_coordination_number": 5.62, "oxygen_bond_angstrom": 2.278, "share_of_its_oxygens_on_Si": 0.38, "share_of_its_oxygens_on_Hf": 0.57}}, "Si_O_Si_bridges": 43, "oxygens_on_one_Si": 10, "O_O_bonds": 0}, "structure_from_the_learned_potentials": {"cell_angstrom": [10.5, 10.5, 29.0], "elements": "Si O O O O Si O Si O O O O O O O O Si O O O O Si Si O Si Si Si Si O O O O O O O O O Si O O O Si Si O O O Si O Si Si Si Si O O Si O O O O O O O Si Si O O Si Si O Si O O O O O O O Hf O O O O O O Hf Hf Hf Hf Hf Hf Hf O O Hf Hf Hf Hf Hf Hf Hf Hf Hf Hf O O O O O Hf O O O Hf O O Hf O O O O O O O O O O O O O Hf O O Hf O O O O O Hf O O O O O Lu Lu O O Lu Y Y Y O O O O O O O Lu O O O Y", "tags": "00000110011001011111111110001000100000011011111001110100100101001111111022111212111212111222212111111221221221112122111222122212221122221112211211111111111111111111", "positions_angstrom": [[9.438, 1.567, 7.283], [3.667, 6.087, 7.442], [10.252, 8.343, 5.663], [7.912, 2.169, 7.436], [0.241, 3.894, 8.564], [1.801, 5.971, 11.731], [5.545, 8.217, 15.509], [0.986, 3.529, 7.191], [6.335, 0.138, 7.198], [2.504, 9.523, 12.173], [5.476, 1.881, 11.646], [3.45, 8.221, 8.966], [4.907, 9.695, 5.306], [1.242, 2.301, 10.551], [9.073, 8.654, 8.162], [2.256, 4.423, 12.036], [8.51, 4.518, 11.994], [3.676, 3.035, 10.193], [9.357, 5.359, 13.023], [1.807, 9.989, 15.948], [1.018, 5.778, 10.325], [4.528, 1.938, 12.955], [5.968, 5.424, 10.564], [3.022, 7.03, 11.425], [10.26, 5.02, 9.618], [6.342, 1.71, 7.553], [2.511, 9.424, 8.376], [1.383, 8.343, 5.866], [7.487, 9.806, 12.223], [2.467, 2.821, 7.313], [5.47, 8.047, 7.246], [5.261, 2.635, 6.737], [3.68, 8.083, 13.816], [9.355, 0.16, 6.502], [1.267, 4.969, 6.517], [10.402, 2.577, 6.427], [9.43, 6.233, 8.903], [3.481, 10.419, 5.718], [10.253, 1.352, 8.677], [1.755, 10.33, 9.483], [5.368, 6.432, 9.434], [2.72, 5.62, 6.196], [5.333, 4.956, 13.41], [9.407, 4.157, 10.665], [5.779, 1.605, 9.083], [7.428, 5.614, 11.231], [2.464, 3.012, 11.267], [7.583, 8.795, 5.917], [6.082, 9.27, 6.382], [5.241, 2.61, 10.198], [4.281, 7.332, 15.133], [8.94, 7.706, 9.452], [2.229, 6.995, 5.432], [10.336, 0.296, 11.275], [9.071, 9.065, 6.573], [2.196, 9.582, 5.147], [1.057, 6.729, 12.956], [1.453, 8.596, 7.472], [3.56, 4.339, 5.53], [7.352, 8.126, 10.026], [3.37, 10.364, 7.358], [9.829, 8.064, 10.682], [4.518, 7.212, 8.255], [3.714, 2.834, 6.216], [6.058, 3.953, 9.905], [8.129, 3.023, 12.607], [6.705, 8.852, 11.29], [3.6, 8.326, 12.224], [2.945, 2.008, 12.486], [0.597, 0.907, 9.989], [4.986, 5.352, 11.882], [3.457, 1.497, 5.286], [0.488, 9.828, 21.826], [3.993, 2.054, 22.034], [2.311, 8.635, 20.188], [7.589, 3.415, 18.096], [4.928, 0.83, 16.746], [7.492, 0.582, 23.415], [5.711, 3.266, 16.216], [7.487, 9.828, 21.828], [9.193, 3.275, 20.198], [9.562, 5.698, 19.418], [1.84, 5.585, 18.807], [5.739, 6.989, 23.846], [7.626, 4.73, 19.62], [3.991, 0.58, 23.414], [2.925, 0.572, 17.254], [7.666, 9.784, 19.567], [4.074, 9.813, 19.755], [2.24, 8.419, 22.311], [9.24, 3.172, 22.33], [9.238, 4.546, 23.8], [2.241, 1.732, 23.85], [9.036, 7.227, 18.144], [5.74, 8.419, 22.31], [0.508, 9.647, 19.694], [9.031, 1.974, 18.46], [0.378, 2.817, 15.893], [3.792, 4.693, 19.671], [2.62, 7.374, 18.19], [5.63, 2.395, 18.026], [7.489, 5.838, 23.425], [3.989, 5.839, 23.424], [5.836, 8.983, 20.102], [9.239, 6.988, 23.846], [5.738, 9.793, 23.778], [7.562, 1.002, 14.639], [2.238, 4.546, 23.799], [5.741, 3.171, 22.331], [2.257, 3.453, 20.288], [4.131, 6.57, 19.191], [4.222, 1.122, 19.108], [0.489, 5.838, 23.424], [0.206, 3.172, 18.019], [3.988, 4.579, 21.845], [0.491, 0.582, 23.414], [10.328, 9.688, 13.93], [3.584, 9.183, 17.926], [5.146, 8.602, 11.588], [0.489, 4.58, 21.844], [5.739, 4.547, 23.799], [7.49, 4.581, 21.844], [0.578, 8.304, 18.149], [0.49, 2.057, 22.035], [9.243, 9.791, 23.779], [2.238, 6.988, 23.844], [1.449, 4.497, 15.434], [3.99, 7.302, 22.029], [0.489, 7.302, 22.027], [9.24, 8.418, 22.311], [8.281, 9.091, 17.769], [9.716, 1.147, 16.754], [2.242, 3.171, 22.33], [9.241, 1.731, 23.852], [7.489, 7.302, 22.028], [7.492, 2.056, 22.036], [4.428, 5.763, 14.509], [5.711, 3.746, 19.98], [0.526, 4.318, 19.621], [5.743, 1.731, 23.853], [2.241, 9.794, 23.779], [2.425, 2.05, 15.882], [9.203, 8.438, 20.136], [3.985, 9.827, 21.826], [0.459, 8.736, 12.173], [10.367, 5.775, 14.736], [9.414, 0.473, 19.736], [9.334, 4.028, 15.597], [8.97, 0.978, 12.989], [7.464, 3.259, 14.92], [1.917, 0.485, 14.006], [10.152, 9.493, 16.16], [7.107, 1.003, 18.671], [3.911, 3.65, 17.99], [6.822, 5.038, 13.862], [0.201, 1.839, 14.119], [3.217, 6.921, 16.308], [1.595, 0.479, 18.766], [4.51, 0.663, 13.9], [5.933, 10.304, 15.256], [9.637, 7.185, 16.213], [4.746, 3.397, 13.689], [7.292, 6.336, 18.566], [3.562, 4.044, 15.887]]}, "structure_after_r2SCAN": {"cell_angstrom": [10.5, 10.5, 29.0], "elements": "Si O O O O Si O Si O O O O O O O O Si O O O O Si Si O Si Si Si Si O O O O O O O O O Si O O O Si Si O O O Si O Si Si Si Si O O Si O O O O O O O Si Si O O Si Si O Si O O O O O O O Hf O O O O O O Hf Hf Hf Hf Hf Hf Hf O O Hf Hf Hf Hf Hf Hf Hf Hf Hf Hf O O O O O Hf O O O Hf O O Hf O O O O O O O O O O O O O Hf O O Hf O O O O O Hf O O O O O Lu Lu O O Lu Y Y Y O O O O O O O Lu O O O Y", "tags": "00000110011001011111111110001000100000011011111001110100100101001111111022111212111212111222212111111221221221112122111222122212221122221112211211111111111111111111", "positions_angstrom": [[9.438, 1.567, 7.283], [3.667, 6.087, 7.442], [10.252, 8.343, 5.663], [7.912, 2.169, 7.436], [0.241, 3.894, 8.564], [2.032, 5.96, 11.497], [6.05, 8.308, 15.191], [0.986, 3.529, 7.191], [6.335, 0.138, 7.198], [2.806, 9.452, 12.109], [5.792, 2.195, 11.59], [3.45, 8.221, 8.966], [4.907, 9.695, 5.306], [1.394, 2.282, 10.471], [9.073, 8.654, 8.162], [2.389, 4.407, 11.871], [8.664, 4.683, 12.166], [3.84, 3.09, 10.057], [9.379, 5.602, 13.286], [2.552, 9.968, 15.869], [1.323, 5.851, 10.039], [4.787, 2.045, 12.838], [6.189, 5.469, 10.407], [3.324, 6.958, 11.346], [10.41, 5.116, 9.601], [6.342, 1.71, 7.553], [2.511, 9.424, 8.376], [1.383, 8.343, 5.866], [7.639, 9.74, 12.559], [2.467, 2.821, 7.313], [5.47, 8.047, 7.246], [5.261, 2.635, 6.737], [3.881, 7.953, 13.808], [9.355, 0.16, 6.502], [1.267, 4.969, 6.517], [10.402, 2.577, 6.427], [9.43, 6.233, 8.903], [3.481, 10.419, 5.718], [10.253, 1.352, 8.677], [1.79, 10.323, 9.486], [5.492, 6.509, 9.371], [2.72, 5.62, 6.196], [5.609, 4.842, 13.175], [9.769, 4.484, 10.914], [5.85, 1.596, 9.089], [7.626, 5.683, 11.101], [2.643, 2.993, 11.141], [7.583, 8.795, 5.917], [6.082, 9.27, 6.382], [5.42, 2.745, 10.094], [4.825, 7.337, 14.991], [9.07, 7.727, 9.469], [2.229, 6.995, 5.432], [10.459, 0.285, 11.241], [9.071, 9.065, 6.573], [2.196, 9.582, 5.147], [1.267, 6.7, 12.717], [1.453, 8.596, 7.472], [3.56, 4.339, 5.53], [7.586, 8.211, 10.196], [3.37, 10.364, 7.358], [10.121, 8.076, 10.569], [4.518, 7.212, 8.255], [3.714, 2.834, 6.216], [6.248, 4.039, 9.651], [8.81, 3.046, 12.647], [6.956, 8.817, 11.514], [3.85, 8.223, 12.208], [3.235, 1.975, 12.301], [0.662, 0.928, 9.944], [5.171, 5.247, 11.689], [3.457, 1.497, 5.286], [1.362, 9.839, 21.727], [4.867, 2.065, 21.936], [3.166, 8.632, 20.09], [8.374, 3.4, 17.94], [5.692, 0.854, 16.514], [8.365, 0.592, 23.316], [6.372, 3.388, 16.063], [8.361, 9.838, 21.729], [10.023, 3.25, 20.084], [10.407, 5.67, 19.353], [2.668, 5.524, 18.635], [6.613, 6.999, 23.747], [8.456, 4.683, 19.515], [4.865, 0.591, 23.315], [3.716, 0.558, 17.122], [8.503, 9.802, 19.488], [4.934, 9.796, 19.632], [3.113, 8.43, 22.212], [10.114, 3.183, 22.232], [10.112, 4.557, 23.701], [3.115, 1.742, 23.751], [9.864, 7.208, 18.132], [6.614, 8.429, 22.212], [1.356, 9.66, 19.61], [9.824, 1.964, 18.352], [1.13, 2.852, 15.81], [4.659, 4.675, 19.599], [3.418, 7.368, 18.161], [6.42, 2.359, 17.823], [8.363, 5.849, 23.326], [4.863, 5.85, 23.326], [6.691, 8.975, 20.008], [10.113, 6.998, 23.747], [6.612, 9.804, 23.679], [8.188, 1.169, 14.674], [3.111, 4.557, 23.7], [6.615, 3.181, 22.232], [3.11, 3.455, 20.198], [4.932, 6.57, 19.158], [5.086, 1.083, 18.94], [1.363, 5.848, 23.325], [1.003, 3.167, 17.917], [4.862, 4.589, 21.746], [1.364, 0.592, 23.315], [10.882, 9.733, 13.928], [4.407, 9.155, 17.816], [5.396, 8.534, 11.683], [1.362, 4.59, 21.745], [6.613, 4.557, 23.7], [8.364, 4.591, 21.746], [1.407, 8.29, 18.096], [1.364, 2.067, 21.936], [10.116, 9.802, 23.68], [3.112, 6.998, 23.745], [2.125, 4.554, 15.314], [4.864, 7.313, 21.93], [1.363, 7.312, 21.928], [10.114, 8.428, 22.212], [9.11, 9.069, 17.712], [10.515, 1.131, 16.667], [3.116, 3.181, 22.232], [10.115, 1.741, 23.754], [8.363, 7.312, 21.929], [8.366, 2.067, 21.937], [5.132, 5.812, 14.375], [6.567, 3.746, 19.917], [1.376, 4.29, 19.513], [6.616, 1.742, 23.754], [3.115, 9.804, 23.68], [3.125, 2.104, 15.882], [10.055, 8.437, 20.053], [4.859, 9.838, 21.727], [0.727, 8.765, 12.088], [10.944, 5.791, 14.645], [10.256, 0.471, 19.624], [10.054, 4.046, 15.581], [9.608, 1.136, 13.075], [8.155, 3.39, 14.886], [2.482, 0.391, 13.933], [10.876, 9.463, 16.146], [7.914, 0.999, 18.59], [4.743, 3.604, 17.947], [7.16, 4.623, 13.29], [0.887, 1.876, 14.041], [3.977, 6.814, 16.281], [2.451, 0.477, 18.691], [4.919, 0.725, 13.711], [6.552, 10.367, 14.848], [10.425, 7.18, 16.184], [4.839, 3.458, 13.663], [8.122, 6.307, 18.497], [4.198, 4.179, 15.917]]}, "run_times": ["melt and quench of 2 cells with the learned potential PET-MAD, 64 runs (164 atoms): 2,047 to 5,212 s each on 4 vCPUs (AMD EPYC, Intel Xeon).", "r²SCAN relaxation, 128 runs (164 atoms): 135 to 1,045 s each on 16 vCPUs (AMD EPYC, Intel Xeon).", "HSE06 single point, 4 runs (164 atoms): 810 to 1,024 s each on 16 vCPUs (Intel Xeon)."]}